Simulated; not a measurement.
{"material": "amorphous Si₇₂Y₂₈ oxynitride with 42% N", "family": "silicate glasses and oxynitrides", "design": {"base": "Si", "second": "Y", "second_percent": 28, "third": null, "third_percent": 0, "fourth": null, "fourth_percent": 0, "nitrogen": 42}, "nominal_atomic_percent": {"N": 25.45, "O": 35.14, "Si": 28.38, "Y": 11.04}, "method": "One cell of this glass, which learned potentials quenched from the melt and DFT then relaxed. One cell's values scatter about the glass's. Springs kept the hot anions from pairing. So fast a quench leaves more disorder than a real glass has, and the composition may really crystallise or unmix. VASP then calculated the cells in r²SCAN+rVV10 at one k-point, without spin. A cell counts as relaxed if no force is over 0.15 eV/Å. A learned potential proposes how the ions follow a strain or a field, and directions in which it slides are pinned. That can leave one cell's modulus a fifth too high. The moduli are Voigt's averages, an upper bound. Neighbours are counted within 1.32 times the cation's usual distance to its three nearest anions, and their means are over the cations. The mean bond length averages each kind of bond's median. The formation energy is from the elements' crystals and molecules, whose runs had their own cutoff and k-meshes, with no correction. The electrons' responses are plain r²SCAN's. The spectrum is of independent electrons on a finer mesh, with the empty bands raised by HSE06's shift. Tauc's line is fitted where α is 30,000 to 200,000 per cm, and no gap is given where it ends well below the cells' lowest transitions. The index is at 633 nm, from ε∞ in a finite field, with that spectrum's dispersion.", "check_against_measurements": {"summary": "Against measurements on dense films and bulk glasses of oxides and oxynitrides, this method's mean error, and its root-mean-square error in a change, were: density 1% low and 5% (45 cases); Young's modulus 18% low and 21% (29 cases); index 1% high and 3% (34 cases); dielectric constant κ 3% low and 37% (76 cases); Tauc gap 13% low and 23% (31 cases, and 1 with no value). Over amorphous materials of all sorts, they were 1% high and 2% for 50 bond lengths, and 1% high and 13% for 53 coordination numbers. No formation energy or thermal conductivity was compared.", "properties": {"density": {"bar": "met", "least_change_taken_as_resolved": "12%"}, "Young's modulus": {"bar": "missed, with an error in a change of 21% (23% among films), against a bar of 11% and 64% for predicting no change", "least_change_taken_as_resolved": "26%"}, "refractive index": {"bar": "missed, with an error in a change of 4.1% among films, against a bar of 3.5% and 19% for predicting no change", "least_change_taken_as_resolved": "7%"}, "dielectric constant κ": {"bar": "missed, with an error in a change of 37% (45% among films), against a bar of 15% and 90% for predicting no change", "least_change_taken_as_resolved": "45%"}, "Tauc gap": {"bar": "missed, with an error in a change of 23%, against a bar of 9% and 39% for predicting no change", "least_change_taken_as_resolved": "26%"}, "mean bond length": {"bar": "missed, with an error in a change of 2.7% among films, against a bar of 2% and 22% for predicting no change", "least_change_taken_as_resolved": "4%"}, "mean coordination number": {"bar": "missed, with an error in a change of 13% (15% among films), against a bar of 10% and 69% for predicting no change", "least_change_taken_as_resolved": "17%"}}}, "atoms_in_the_cell": {"N": 27, "O": 36, "Si": 30, "Y": 11}, "density_g_per_cm3": 3.497, "youngs_modulus_gpa": 123.209, "mean_coordination": 4.659, "mean_bond_length_angstrom": 1.946, "formation_energy_ev_per_atom": -2.326, "static_dielectric_constant": 10.181, "refractive_index": 1.866, "tauc_gap_ev": 4.886, "bulk_modulus_gpa": 95.977, "shear_modulus_gpa": 47.903, "electronic_dielectric_constant": 3.393, "hse06_gap_between_levels_at_gamma_ev": 4.209, "failures": [], "structure_from_the_learned_potential": {"cubic_cell_side_angstrom": 10.977, "positions_angstrom": {"N": [[8.254, 5.913, 6.958], [1.24, 9.909, 6.386], [4.54, 1.688, 7.774], [1.752, 5.524, 3.408], [1.164, 4.037, 5.551], [0.182, 2.96, 3.093], [10.594, 0.985, 9.761], [2.518, 3.742, 7.871], [8.547, 10.161, 10.608], [4.624, 8.884, 1.625], [7.097, 8.473, 7.487], [6.926, 2.051, 3.955], [10.629, 9.11, 1.613], [10.31, 5.909, 4.8], [7.277, 10.639, 5.651], [1.855, 10.387, 0.225], [5.319, 4.257, 7.176], [4.007, 10.294, 7.262], [4.078, 0.542, 1.769], [0.263, 1.918, 7.251], [6.206, 8.573, 10.283], [3.738, 7.437, 3.806], [2.348, 1.45, 5.962], [1.545, 7.055, 5.788], [2.697, 1.97, 10.821], [0.202, 3.68, 9.582], [4.685, 0.737, 4.9]], "O": [[3.543, 5.462, 5.559], [4.823, 7.159, 8.642], [8.829, 2.8, 8.477], [1.958, 0.053, 8.618], [6.433, 10.776, 8.711], [9.242, 0.64, 2.944], [2.158, 9.606, 2.857], [5.566, 4.514, 4.246], [7.447, 3.975, 2.303], [2.425, 8.402, 8.466], [9.314, 2.78, 0.993], [10.662, 8.666, 4.379], [0.78, 0.642, 2.248], [9.27, 7.567, 10.673], [10.284, 8.117, 6.962], [2.574, 4.344, 0.64], [2.121, 5.891, 9.417], [4.27, 10.828, 10.057], [6.369, 10.942, 0.663], [7.281, 6.465, 9.239], [4.6, 3.656, 9.668], [0.33, 5.478, 7.604], [5.043, 6.218, 0.728], [2.84, 3.196, 3.454], [2.348, 7.477, 1.434], [7.986, 7.33, 4.897], [4.87, 3.326, 1.254], [0.012, 0.694, 4.78], [8.047, 4.461, 4.77], [10.843, 9.556, 9.435], [5.742, 6.613, 5.989], [8.114, 8.5, 1.829], [7.87, 4.693, 10.852], [9.612, 5.479, 1.719], [6.43, 10.621, 3.112], [8.846, 10.613, 7.92]], "Si": [[6.318, 0.594, 4.568], [2.419, 9.769, 7.663], [6.309, 7.709, 8.857], [0.399, 8.458, 5.833], [1.395, 3.883, 3.842], [5.135, 5.107, 5.743], [10.662, 1.378, 3.314], [1.618, 2.869, 6.681], [2.646, 6.481, 4.539], [3.931, 0.839, 6.356], [3.746, 3.283, 0.113], [1.035, 10.036, 1.709], [7.212, 7.177, 6.363], [8.707, 4.262, 1.193], [0.934, 10.784, 9.824], [6.973, 3.686, 3.873], [10.385, 2.409, 8.72], [0.807, 0.61, 6.198], [7.428, 10.162, 7.225], [3.274, 8.348, 2.508], [5.287, 10.368, 1.87], [9.26, 8.858, 0.674], [6.865, 10.071, 10.359], [9.577, 10.624, 9.364], [0.501, 5.571, 5.924], [8.777, 5.787, 5.312], [3.268, 0.482, 0.29], [1.318, 4.637, 8.827], [4.217, 3.351, 8.105], [4.741, 0.195, 8.56]], "Y": [[7.574, 1.606, 1.853], [9.654, 6.971, 8.564], [7.105, 6.749, 0.579], [2.916, 1.065, 3.545], [8.708, 9.493, 3.78], [3.826, 7.713, 10.742], [0.052, 6.84, 2.694], [7.297, 4.314, 8.611], [3.107, 6.537, 7.597], [3.918, 5.071, 2.27], [0.762, 2.894, 0.686]]}}, "structure_relaxed_by_dft": {"cubic_cell_side_angstrom": 10.963, "positions_angstrom": {"N": [[8.243, 5.915, 6.948], [1.245, 9.893, 6.377], [4.55, 1.688, 7.766], [1.756, 5.517, 3.4], [1.171, 4.038, 5.555], [0.184, 2.953, 3.102], [10.589, 0.978, 9.751], [2.519, 3.742, 7.876], [8.533, 10.135, 10.594], [4.599, 8.877, 1.604], [7.069, 8.471, 7.472], [6.921, 2.055, 3.946], [10.607, 9.106, 1.614], [10.307, 5.907, 4.802], [7.287, 10.627, 5.629], [1.855, 10.363, 0.226], [5.296, 4.264, 7.157], [4.015, 10.277, 7.249], [4.077, 0.554, 1.769], [0.259, 1.92, 7.25], [6.184, 8.561, 10.271], [3.719, 7.451, 3.804], [2.349, 1.45, 5.966], [1.545, 7.055, 5.789], [2.708, 1.962, 10.786], [0.198, 3.684, 9.58], [4.678, 0.742, 4.884]], "O": [[3.533, 5.458, 5.535], [4.818, 7.124, 8.64], [8.802, 2.786, 8.501], [1.957, 0.04, 8.606], [6.431, 10.77, 8.709], [9.215, 0.643, 2.943], [2.151, 9.619, 2.862], [5.56, 4.524, 4.221], [7.446, 4.005, 2.302], [2.446, 8.384, 8.464], [9.294, 2.752, 0.99], [10.647, 8.664, 4.376], [0.757, 0.652, 2.223], [9.252, 7.543, 10.67], [10.269, 8.103, 6.962], [2.577, 4.325, 0.643], [2.14, 5.893, 9.433], [4.265, 10.802, 10.044], [6.35, 10.94, 0.648], [7.271, 6.457, 9.23], [4.614, 3.656, 9.653], [0.348, 5.479, 7.614], [5.017, 6.2, 0.728], [2.84, 3.193, 3.456], [2.311, 7.491, 1.439], [7.977, 7.325, 4.878], [4.889, 3.304, 1.247], [0.017, 0.679, 4.772], [8.037, 4.457, 4.774], [10.83, 9.526, 9.426], [5.728, 6.612, 5.973], [8.092, 8.476, 1.83], [7.868, 4.684, 10.834], [9.655, 5.444, 1.698], [6.426, 10.62, 3.095], [8.839, 10.6, 7.908]], "Si": [[6.312, 0.598, 4.561], [2.428, 9.748, 7.648], [6.296, 7.701, 8.848], [0.397, 8.448, 5.831], [1.39, 3.883, 3.844], [5.123, 5.106, 5.722], [10.635, 1.378, 3.317], [1.613, 2.869, 6.684], [2.631, 6.485, 4.529], [3.935, 0.837, 6.347], [3.755, 3.269, 0.105], [1.025, 10.029, 1.705], [7.201, 7.175, 6.348], [8.708, 4.248, 1.187], [0.936, 10.759, 9.812], [6.972, 3.688, 3.866], [10.368, 2.411, 8.718], [0.806, 0.608, 6.199], [7.422, 10.152, 7.209], [3.262, 8.357, 2.503], [5.272, 10.354, 1.864], [9.243, 8.843, 0.677], [6.852, 10.054, 10.342], [9.568, 10.607, 9.356], [0.505, 5.567, 5.93], [8.776, 5.782, 5.309], [3.265, 0.476, 0.289], [1.327, 4.639, 8.842], [4.218, 3.345, 8.092], [4.733, 0.192, 8.55]], "Y": [[7.545, 1.599, 1.842], [9.649, 6.958, 8.574], [7.081, 6.729, 0.589], [2.9, 1.064, 3.532], [8.687, 9.483, 3.77], [3.771, 7.678, 10.704], [0.073, 6.845, 2.657], [7.276, 4.308, 8.614], [3.117, 6.513, 7.578], [3.923, 5.049, 2.274], [0.762, 2.87, 0.688]]}}, "run_times": ["melt and quench on the learned potential PET-MAD-S 1.6 (with VASP's single points, to correct its pressure), 6 runs (99 to 104 atoms): 6,205 to 6,941 s each on 4 vCPUs (AMD EPYC).", "r²SCAN+rVV10 relaxation in VASP, 6 runs (99 to 104 atoms): 302 to 977 s each on 16 vCPUs (AMD EPYC).", "r²SCAN response to a field in VASP, 4 runs (99 to 104 atoms): 652 to 1,578 s each on 16 vCPUs (AMD EPYC, Intel Xeon).", "r²SCAN+rVV10 force constants in VASP, 4 runs (99 to 104 atoms): 373 to 733 s each on 16 vCPUs (AMD EPYC).", "r²SCAN+rVV10 elastic constants in VASP, 6 runs (99 to 104 atoms): 564 to 1,020 s each on 16 vCPUs (AMD EPYC, Intel Xeon).", "HSE06 levels in VASP, 4 runs (99 to 104 atoms): 190 to 262 s each on 16 vCPUs (AMD EPYC).", "r²SCAN optical spectrum in VASP, 4 runs (99 to 104 atoms): 603 to 682 s each on 16 vCPUs (AMD EPYC, Intel Xeon)."]}